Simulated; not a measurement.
{"series": "Binding of L, with a charge of 0, to give Sn(II) with 2 × L, at a net charge of +2", "what_changes": "the ligand L", "about": "These values are gathered from the members' own records, and the series may have further members that aren't given here. A pair of members is compared in the methods that have both. The methods disagree on it if two put it in opposite orders, each by more than any stated margin, and it's otherwise too close to tell if one is within that margin. Signs are counted likewise. A percentage is null where the mean size is within the margin. Agreement between methods doesn't show that they're right.", "quantities": [{"quantity": "log₁₀ K of binding, with 12 outer waters", "methods_and_checks": ["Single points in def2-TZVPD and SMD water, with any CCSD(T) in a local approximation (DLPNO) and near its basis limit, on B3LYP-D4's structures and vibrations of the lowest forms that a learned potential proposed, at 25 °C. Any CCSD(T) has ωB97M-V's outer waters. All methods share their arrangements, which scatter by about 6 kJ/mol a solute, so small differences between members may be chance. Against 553 binding constants that were measured, or follow from measured constants, ωB97M-V's values with 12 outer waters were 2.5 powers of ten off on average (50% of their mean size), with a mean error of +1.8. The other methods' average misses were: PBE0-D3(BJ) 3.3, r²SCAN-D4 2.9, CCSD(T) 2.5 (on 131). Between like-charged cases that differ only in the ion or the ligand, the 2741 changes were off by 67% of their measured mean size, and 92% of the 1754 of a power of ten or more had the right sign. Within one oxidation state, the 2708 changes were off by 67% of their measured mean size, and 92% of the 1736 of a power of ten or more had the right sign. The check of ωB97M-V, whose marks were 2 powers of ten, 50% and 85%, was missed."], "members": [{"member": "1,2,4-triazole, as C₂H₃N₃", "note": "[Sn(C₂H₃N₃)(H₂O)₃]²⁺ + C₂H₃N₃ ⇌ [Sn(C₂H₃N₃)₂(H₂O)₃]²⁺.", "ωB97M-V": -1.0, "PBE0-D3(BJ)": -0.9, "r²SCAN-D4": -1.1, "CCSD(T)": -1.4}, {"member": "ammonia, as NH₃", "note": "[Sn(NH₃)(H₂O)₄]²⁺ + NH₃ ⇌ [Sn(NH₃)₂(H₂O)₂]²⁺ + 2 H₂O.", "ωB97M-V": 4.3, "PBE0-D3(BJ)": 3.5, "r²SCAN-D4": 3.3, "CCSD(T)": 5.3}, {"member": "ethanolamine, as C₂H₇NO", "note": "[Sn(C₂H₈NO)(OH)(H₂O)₂]²⁺ + C₂H₇NO ⇌ [Sn(C₂H₈NO)₂(OH)₂]²⁺ + H₂O.", "ωB97M-V": 0.6, "PBE0-D3(BJ)": 0.9, "r²SCAN-D4": 1.5}, {"member": "ethylenediamine, as C₂H₈N₂", "note": "[Sn(C₂H₉N₂)(OH)(H₂O)₂]²⁺ + C₂H₈N₂ ⇌ [Sn(C₂H₈N₂)(C₂H₉N₂)(OH)]²⁺ + 2 H₂O. Its record lists a doubt.", "ωB97M-V": 6.2, "PBE0-D3(BJ)": 7.3, "r²SCAN-D4": 5.7}, {"member": "hydroxylamine, as NH₂OH", "note": "[Sn(NH₂OH)(H₂O)₄]²⁺ + NH₂OH ⇌ [Sn(NH₂OH)₂(H₂O)₂]²⁺ + 2 H₂O.", "ωB97M-V": 4.8, "PBE0-D3(BJ)": 7.4, "r²SCAN-D4": 5.7, "CCSD(T)": 5.8}, {"member": "imidazole, as C₃H₄N₂", "note": "[Sn(C₃H₄N₂)(H₂O)₃]²⁺ + C₃H₄N₂ ⇌ [Sn(C₃H₄N₂)₂(H₂O)₂]²⁺ + H₂O.", "ωB97M-V": 5.3, "PBE0-D3(BJ)": 3.7, "r²SCAN-D4": 3.5, "CCSD(T)": 5.8}, {"member": "pyrazole, as C₃H₄N₂", "note": "[Sn(C₃H₄N₂)(H₂O)₃]²⁺ + C₃H₄N₂ ⇌ [Sn(C₃H₄N₂)₂(H₂O)₃]²⁺. Its record lists a doubt.", "ωB97M-V": 0.2, "PBE0-D3(BJ)": -1.1, "r²SCAN-D4": -2.0}], "agreement": {"margin": 0.5, "all methods": {"on_each_member's_sign": {"agree": 6, "disagree": 0, "too_close_to_tell": 1}, "on_each_pair's_order": {"agree": 15, "disagree": 1, "too_close_to_tell": 5}}, "PBE0-D3(BJ) against ωB97M-V": {"on_each_member's_sign": {"agree": 6, "disagree": 0, "too_close_to_tell": 1}, "on_each_pair's_order": {"agree": 15, "disagree": 0, "too_close_to_tell": 6}, "mean_difference": 0.0571, "mean_absolute_difference_as_percent_of_the_mean_size": 34.8, "mean_absolute_difference_in_changes_between_members_as_percent_of_their_mean_size": 51.4}, "r²SCAN-D4 against ωB97M-V": {"on_each_member's_sign": {"agree": 6, "disagree": 0, "too_close_to_tell": 1}, "on_each_pair's_order": {"agree": 15, "disagree": 1, "too_close_to_tell": 5}, "mean_difference": -0.543, "mean_absolute_difference_as_percent_of_the_mean_size": 33.0, "mean_absolute_difference_in_changes_between_members_as_percent_of_their_mean_size": 43.3}, "CCSD(T) against ωB97M-V": {"on_each_member's_sign": {"agree": 4, "disagree": 0}, "on_each_pair's_order": {"agree": 3, "disagree": 0, "too_close_to_tell": 3}, "mean_difference": 0.525, "mean_absolute_difference_as_percent_of_the_mean_size": 18.8, "mean_absolute_difference_in_changes_between_members_as_percent_of_their_mean_size": 24.2}}}, {"quantity": "log₁₀ K of binding, with no outer waters", "methods_and_checks": ["Single points in def2-TZVPD and SMD water, with any CCSD(T) in a local approximation (DLPNO) and near its basis limit, on B3LYP-D4's structures and vibrations of the lowest forms that a learned potential proposed, at 25 °C. Each species' form was chosen by ωB97M-V, allowing for outer waters, and so needn't be its lowest without them, or in another method. Against 553 binding constants that were measured, or follow from measured constants, ωB97M-V's values with no outer waters were 9.3 powers of ten off on average (185% of their mean size), with a mean error of +9.3. The other methods' average misses were: PBE0-D3(BJ) 10.0, r²SCAN-D4 10.1, LC-ωPBE-D3(BJ) 10.4, CCSD(T) 9.1 (on 188). Between like-charged cases that differ only in the ion or the ligand, the 2741 changes were off by 121% of their measured mean size, and 93% of the 1754 of a power of ten or more had the right sign. Within one oxidation state, the 2708 changes were off by 120% of their measured mean size, and 93% of the 1736 of a power of ten or more had the right sign. The check of ωB97M-V, whose marks were 2 powers of ten, 50% and 85%, was missed."], "members": [{"member": "1,2,4-triazole, as C₂H₃N₃", "note": "[Sn(C₂H₃N₃)(H₂O)₃]²⁺ + C₂H₃N₃ ⇌ [Sn(C₂H₃N₃)₂(H₂O)₃]²⁺.", "ωB97M-V": -1.1, "PBE0-D3(BJ)": -0.2, "r²SCAN-D4": -0.4, "LC-ωPBE-D3(BJ)": -0.7, "CCSD(T)": -1.4}, {"member": "ammonia, as NH₃", "note": "[Sn(NH₃)(H₂O)₄]²⁺ + NH₃ ⇌ [Sn(NH₃)₂(H₂O)₂]²⁺ + 2 H₂O.", "ωB97M-V": 6.5, "PBE0-D3(BJ)": 7.3, "r²SCAN-D4": 6.6, "LC-ωPBE-D3(BJ)": 8.0, "CCSD(T)": 7.4}, {"member": "ethanolamine, as C₂H₇NO", "note": "[Sn(C₂H₈NO)(OH)(H₂O)₃]²⁺ + C₂H₇NO ⇌ [Sn(C₂H₈NO)₂(OH)₂]²⁺ + 2 H₂O.", "ωB97M-V": 6.5, "PBE0-D3(BJ)": 7.6, "r²SCAN-D4": 7.7, "LC-ωPBE-D3(BJ)": 8.6, "CCSD(T)": 7.8}, {"member": "ethylenediamine, as C₂H₈N₂", "note": "[Sn(C₂H₉N₂)(OH)(H₂O)₃]²⁺ + C₂H₈N₂ ⇌ [Sn(C₂H₈N₂)(C₂H₉N₂)(OH)]²⁺ + 3 H₂O. Its record lists a doubt.", "ωB97M-V": 10.9, "PBE0-D3(BJ)": 12.0, "r²SCAN-D4": 11.2, "LC-ωPBE-D3(BJ)": 13.5, "CCSD(T)": 12.6}, {"member": "hydroxylamine, as NH₂OH", "note": "[Sn(NH₂OH)(H₂O)₄]²⁺ + NH₂OH ⇌ [Sn(NH₂OH)₂(H₂O)₂]²⁺ + 2 H₂O.", "ωB97M-V": 3.7, "PBE0-D3(BJ)": 4.9, "r²SCAN-D4": 4.7, "LC-ωPBE-D3(BJ)": 5.2, "CCSD(T)": 4.7}, {"member": "imidazole, as C₃H₄N₂", "note": "[Sn(C₃H₄N₂)(H₂O)₃]²⁺ + C₃H₄N₂ ⇌ [Sn(C₃H₄N₂)₂(H₂O)₂]²⁺ + H₂O.", "ωB97M-V": 3.4, "PBE0-D3(BJ)": 4.0, "r²SCAN-D4": 3.4, "LC-ωPBE-D3(BJ)": 4.9, "CCSD(T)": 3.9}, {"member": "pyrazole, as C₃H₄N₂", "note": "[Sn(C₃H₄N₂)(H₂O)₃]²⁺ + C₃H₄N₂ ⇌ [Sn(C₃H₄N₂)₂(H₂O)₃]²⁺. Its record lists a doubt.", "ωB97M-V": -0.1, "PBE0-D3(BJ)": 0.5, "r²SCAN-D4": 0.2, "LC-ωPBE-D3(BJ)": 0.3}], "agreement": {"margin": 0.5, "all methods": {"on_each_member's_sign": {"agree": 5, "disagree": 0, "too_close_to_tell": 2}, "on_each_pair's_order": {"agree": 19, "disagree": 0, "too_close_to_tell": 2}}, "PBE0-D3(BJ) against ωB97M-V": {"on_each_member's_sign": {"agree": 5, "disagree": 0, "too_close_to_tell": 2}, "on_each_pair's_order": {"agree": 19, "disagree": 0, "too_close_to_tell": 2}, "mean_difference": 0.9, "mean_absolute_difference_as_percent_of_the_mean_size": 19.6, "mean_absolute_difference_in_changes_between_members_as_percent_of_their_mean_size": 5.9}, "r²SCAN-D4 against ωB97M-V": {"on_each_member's_sign": {"agree": 5, "disagree": 0, "too_close_to_tell": 2}, "on_each_pair's_order": {"agree": 19, "disagree": 0, "too_close_to_tell": 2}, "mean_difference": 0.514, "mean_absolute_difference_as_percent_of_the_mean_size": 11.2, "mean_absolute_difference_in_changes_between_members_as_percent_of_their_mean_size": 11.1}, "LC-ωPBE-D3(BJ) against ωB97M-V": {"on_each_member's_sign": {"agree": 6, "disagree": 0, "too_close_to_tell": 1}, "on_each_pair's_order": {"agree": 19, "disagree": 0, "too_close_to_tell": 2}, "mean_difference": 1.43, "mean_absolute_difference_as_percent_of_the_mean_size": 31.1, "mean_absolute_difference_in_changes_between_members_as_percent_of_their_mean_size": 19.1}, "CCSD(T) against ωB97M-V": {"on_each_member's_sign": {"agree": 6, "disagree": 0}, "on_each_pair's_order": {"agree": 13, "disagree": 0, "too_close_to_tell": 2}, "mean_difference": 0.85, "mean_absolute_difference_as_percent_of_the_mean_size": 17.8, "mean_absolute_difference_in_changes_between_members_as_percent_of_their_mean_size": 17.3}}}, {"quantity": "the product's shortest bond from the centre to that ligand, in Å", "methods_and_checks": ["B3LYP-D4 in C-PCM water, with no outer waters. Each species' form was chosen by ωB97M-V, allowing for outer waters, and so needn't be its lowest without them, or in another method."], "members": [{"member": "1,2,4-triazole, as C₂H₃N₃", "note": "In [Sn(C₂H₃N₃)₂(H₂O)₃]²⁺.", "B3LYP-D4": 2.331}, {"member": "ammonia, as NH₃", "note": "In [Sn(NH₃)₂(H₂O)₂]²⁺.", "B3LYP-D4": 2.307}, {"member": "ethanolamine, as C₂H₇NO", "note": "In [Sn(C₂H₈NO)₂(OH)₂]²⁺.", "B3LYP-D4": 2.576}, {"member": "ethylenediamine, as C₂H₈N₂", "note": "In [Sn(C₂H₈N₂)(C₂H₉N₂)(OH)]²⁺.", "B3LYP-D4": 2.352}, {"member": "hydroxylamine, as NH₂OH", "note": "In [Sn(NH₂OH)₂(H₂O)₂]²⁺.", "B3LYP-D4": 2.177}, {"member": "imidazole, as C₃H₄N₂", "note": "In [Sn(C₃H₄N₂)₂(H₂O)₂]²⁺.", "B3LYP-D4": 2.263}, {"member": "pyrazole, as C₃H₄N₂", "note": "In [Sn(C₃H₄N₂)₂(H₂O)₃]²⁺.", "B3LYP-D4": 2.33}]}]}